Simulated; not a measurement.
{"formula": "PdAu2F8", "space_group": "P2_1/c", "property": "electric field gradients and quadrupole couplings", "method": {"name": "r²SCAN", "program": "dft", "known_error": "These runs use the DFT code's usual PAW data, as the ground state did."}, "notes": ["The gradients are for atoms at rest. Vzz is the tensor's principal value of largest size. A coupling is the size of eQVzz/h, for the isotope's tabulated quadrupole moment Q (Stone, IAEA, INDC(NDS)-0833, 2021). A site's number counts its element's sites in the structure's order.", "Spin–orbit coupling is left out, which can move the gradients at and beside Au. In our tests it moved some heavy elements' by next to nothing, and Bi's in Bi₂Se₃ by over half.", "The gradients are those of the magnetic state, whose order, uneven filling of the orbitals or slight distortion can give a site a gradient or an asymmetry that the structure's symmetry forbids. Where it makes a site's atoms differ, the largest is given. An NQR line leaves out the hyperfine field of that order, which would split it.", "The remaining notes are on the crystal's structure and ground state.", "r²SCAN can choose the wrong magnetic order, or give one to a crystal that really has none."], "caution": "The crystal's structure or ground state is in some doubt; see the notes after the results.", "values": {"sites": {"Pd": {"Vzz_1e21_V_per_m2": null}, "Au": {"Vzz_1e21_V_per_m2": -25.0, "asymmetry": 0.17, "Vzz_axis": "at 90° to its shortest bond (to F)", "isotope": "197Au", "quadrupole_coupling_size_MHz": 330, "highest_NQR_line_MHz": 166}, "F1": {"Vzz_1e21_V_per_m2": 21.5, "asymmetry": 0.36}, "F2": {"Vzz_1e21_V_per_m2": 20.2, "asymmetry": 0.45}, "F3": {"Vzz_1e21_V_per_m2": 21.1, "asymmetry": 0.41}, "F4": {"Vzz_1e21_V_per_m2": 25.0, "asymmetry": 0.09}}}, "structure": {"cell": {"a": 5.184, "b": 10.939, "c": 7.657, "beta": 133.35}, "sites": [["Pd", "2a", 0, 0, 0], ["Au", "4e", 0.2526, 0.186, 0.5174], ["F", "4e", 0.0655, 0.6029, 0.2941], ["F", "4e", 0.0691, 0.1552, 0.8574], ["F", "4e", 0.4418, 0.0284, 0.6787], ["F", "4e", 0.4547, 0.7294, 0.1819]], "relaxed_in": "r²SCAN", "starting_structure": "a measured one from the Crystallography Open Database"}, "ground_state": {"method": "r²SCAN", "program": "dft", "energy_above_hull_meV_per_atom": 0, "magnetic_order": "antiferromagnetic"}, "notes_on_the_results": {"notes": ["In 10²¹ V/m², Vzz comes out as −2.16 (asymmetry 0.08) at Pd. That isn't given as a value, since it's what is left of large parts that cancel, on which our codes have disagreed.", "By Löwdin's projections in the DFT code, Au's d orbitals hold 8.83 electrons, and dxy + dx²−y² − (dxz + dyz)/2 − dz² is −0.90, with z along the axis of Vzz. These counts move charge from anions to cations, so they compare only between sites with like neighbours, and to about 0.03 electron. A positive imbalance makes Vzz more positive, but uneven p orbitals, which aren't counted, often outweigh it.", "The gradient at Au is less sure than the known error says. Those of linear gold(I) were 11 to 38% too small, and those of square-planar gold(III) up to 1.9 mm/s off, most of all where the measured one is near zero.", "The remaining notes are on the crystal's structure and ground state.", "Without a U, the gap in r²SCAN of a compound with moments on an open d shell can be several times too narrow."]}, "run_times": {"this_property": ["r²SCAN single point with electric field gradients (22 atoms, 128 k-points, spin-polarised): 77 s on 16 vCPUs (Intel Xeon).", "r²SCAN single point (22 atoms, 128 k-points, spin-polarised): 58 s on 16 vCPUs (AMD EPYC).", "Together these used 36 vCPU-minutes."]}}